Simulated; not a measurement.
{"subject": "Ge with Ti on 1.56% of the Ge sites (6.8×10²⁰ cm⁻³)", "series": ["Dopants on 1.56% of the Ge sites of Ge (6.8×10²⁰ cm⁻³)", "Ti in Ge"], "host": {"name": "Ge", "space_group": "Fd-3m", "conventional_vectors_ang": {"a": [5.676, 0.0, 0.0], "b": [0.0, 5.676, 0.0], "c": [0.0, 0.0, 5.676]}, "about": "Its lattice was relaxed beforehand in our DFT code, with r²SCAN. Its conduction edge is taken at L, whose valleys hold nearly all of its electrons, though at this lattice most of these methods put the valley at Γ a little lower.", "conduction_edge_at": "L", "valence_edge_at": "Γ"}, "cell": {"about": "One neutral dopant in a periodic cell with the undoped lattice, so the dopants form an ordered array, all of them substitutional, with no pairs, clusters or compensating defects. It doesn't show whether so much can be dissolved, or how much of it would be active in a real sample. In particular, one neutral dopant can't form a negative DX centre by taking another's electron.", "formula": "Ge63Ti", "nearest_dopants_apart_ang": 11.4, "vectors_ang": [[11.353, 0.0, 0.0], [0.0, 11.353, 0.0], [0.0, 0.0, 11.353]]}, "structure": {"method": "r²SCAN in VASP 6.6.1 (our patched build), on a k-mesh of 3×3×3, through Γ, with our own optimiser. PBEsol first relaxed 6 starts with no symmetry in a cell of 64 atoms: the dopant on its site, with its neighbours moved out or in, with a bond broken in either of two ways, and shaken. r²SCAN then relaxed the lowest few there, each with the symmetry that it nearly had, and the best once more with no symmetry and a bond stretched. A form with less symmetry is taken only if it's lower by about 0.03 eV. In r²SCAN, a dopant whose valence differs from the replaced atom's began with a moment, and unless one is given lost it, or was lower without it. A hybrid's own relaxation, which wasn't run, might trap a carrier that this leaves free.", "site": "Ge site, beside 4 Ge", "point_group": "-43m", "keeps_the_site's_symmetry": true, "dopant's_move_ang": 0.0, "bonds_ang": ["Ge 2.518", "Ge 2.518", "Ge 2.518", "Ge 2.518"], "the_replaced_atom's_bonds_ang": ["Ge 2.458", "Ge 2.458", "Ge 2.458", "Ge 2.458"], "atoms_near_the_dopant_ang": ["Ti 0.000 0.000 0.000", "Ge -1.454 -1.454 -1.454", "Ge -1.454 1.454 1.453", "Ge 1.453 -1.454 1.453", "Ge 1.453 1.454 -1.454", "Ge -0.006 2.853 2.854", "Ge 0.006 2.853 -2.854", "Ge 0.006 -2.854 2.854", "Ge -0.006 -2.854 -2.854", "Ge 2.854 -0.006 2.854", "Ge 2.854 0.006 -2.854", "Ge 2.854 2.853 -0.006", "Ge 2.854 -2.854 0.006", "Ge -2.854 0.006 2.854", "Ge -2.854 -0.006 -2.854", "Ge -2.854 2.853 0.006", "Ge -2.854 -2.854 -0.006"]}, "lattice_strain": {"method": "r²SCAN in VASP 6.6.1 (our patched build): the doped cell's stress, less the undoped cell's and corrected for the plane waves' cutoff and the forces left on its atoms, over the host's stiffness. This is the strain that would free the cell, to first order, averaged over the dopant's orientations. It includes the free carriers' own effect. The bands below are at the undoped lattice, and the gap's further change is the undoped host's under this strain, in r²SCAN.", "known_error": "Against measured lattices, for 17 dopants in Si, Ge, diamond, GaAs, GaSb and two oxides, the median error in the strain over the dopants' density was 0.25 Å³, or 9%, with every sign right, which passed our check. In those oxides, Nb's in SrTiO₃ was 1% too large, and Sn's in In₂O₃ 37% too small. It has no layered host.", "mean_linear_strain_percent": 0.166, "linear_strain_over_the_dopants'_density_ang3": 2.43, "gap's_further_change_eV": -0.017}, "bands": {"method": "Each method is a self-consistent run in VASP 6.6.1 (our patched build) on the structure above, with a Gaussian smearing of 0.08 eV and no spin–orbit coupling. Our own script unfolds its orbitals by projecting them on the host's Bloch states. A doped cell's band edge is where most of the weight of the host's edge state has gone, so the dopant's own states may lie in the gap beyond it. Where the dopant splits degenerate states, an edge or valley is the mean of those that fold onto one k-point of the cell. Changes are from the same cell with no dopant, and an edge's own shift is against the mean potential at the cores of the host's atoms beyond the dopant's neighbours. A share on an atom is that of the weight within all the atoms' spheres. Carriers count as free where over half of their orbital (or 35%, if that gives a whole number of them) lies on the host's few states nearest the edge, or nearly all on its nearest dozen, and the edge itself holds some. Two filled orbitals that share one such state evenly count as one. The plane waves reach 330 eV, with the PAW files Ge_GW and Ti_sv. The array folds host states near the conduction edge onto each other, and the dopant's self-consistent potential mixes them. The scattering potential is the root-mean-square matrix element between those that first become nearly level, about 0.02 eV from the edge and 0.96 Å⁻¹ apart, times the cell's volume. Where a second band is nearly level at the same wavevector, the mean includes the element with it too, which may be zero by symmetry. In the Born approximation the rate of scattering between them goes as its square. It isn't a mobility, and says nothing of scattering between other states. It's left out where the dopant mixes them strongly with further levels. Levels are from the doped cell's valence edge, and their ranges are over the k-points that were run. The dopant's own are the states with over a quarter of their weight on it, within the energies that were looked at.", "known_error": "It missed our check on the differences between one host's dopants. In our tests on F in ZnO and Al in Si, a cutoff of 620 eV with finer grids moved the meta-GGAs' change of gap, Fermi level and mass by at most 1%. For Al in 54 atoms of Si, a finer k-mesh moved HSE06's by 3%, 1% and under 1%. The array's shape matters. For 147 dopants in two shapes of cell, scaled to one concentration, r²SCAN's change of gap differed by a median of 0.012 eV (28% of it), and for one in ten by over 0.04 eV, or more than its own size.", "HSE06, a screened hybrid": {"k_mesh": "2×2×2, shifted off Γ", "spin": "It was run without spin.", "outcome": "It gives no free carriers.", "undoped_gap_eV": 0.734, "gap_change_eV": 0.217, "conduction_edge": {"shift_eV": 0.06, "weight_kept_percent": 87, "on_the_dopant_percent": 0.4, "split_between": [{"shift_eV": -0.029, "weight_percent": 7}, {"shift_eV": 0.034, "weight_percent": 70}, {"shift_eV": 0.311, "weight_percent": 10}]}, "valence_edge": {"shift_eV": -0.157, "weight_kept_percent": 87, "on_the_dopant_percent": 7.9}, "gap_between_the_cell's_filled_and_empty_bands_at_the_k_points_run_eV": 0.862, "next_valleys": [{"band": "conduction", "at": "Γ", "from_the_edge_when_undoped_eV": -0.042, "change_eV": 0.01}, {"band": "conduction", "at": "0.81 of the way from Γ to X", "from_the_edge_when_undoped_eV": 0.322, "change_eV": -0.259}], "scattering_potential_for_electrons_eV_ang3": 93.0, "dopant's_own_levels": [{"shell": "d", "lies": "in the conduction band", "mean_eV": 1.21, "filled_percent": 0, "on_the_dopant_percent": 56}, {"shell": "d", "lies": "in the conduction band", "mean_eV": 1.74, "filled_percent": 0, "on_the_dopant_percent": 35}], "energies_looked_at_eV": [-1.1, 2.2], "notes": ["The cell's own gap is narrower than that between these edges, since other states lie between them.", "In this method the undoped conduction band has another state 0.03 eV further into the gap than the edge that is followed, and so a narrower gap than is given."]}, "r²SCAN, a meta-GGA": {"k_mesh": "6×6×6, shifted off Γ", "spin": "It was run without spin.", "outcome": "It gives no free carriers.", "undoped_gap_eV": 0.448, "gap_change_eV": 0.234, "conduction_edge": {"shift_eV": 0.071, "weight_kept_percent": 86, "on_the_dopant_percent": 0.3, "split_between": [{"shift_eV": 0.045, "weight_percent": 69}, {"shift_eV": 0.318, "weight_percent": 10}]}, "valence_edge": {"shift_eV": -0.164, "weight_kept_percent": 84, "on_the_dopant_percent": 9.8}, "gap_between_the_cell's_filled_and_empty_bands_at_the_k_points_run_eV": 0.544, "next_valleys": [{"band": "conduction", "at": "Γ", "from_the_edge_when_undoped_eV": -0.062, "change_eV": 0.007}, {"band": "conduction", "at": "0.81 of the way from Γ to X", "from_the_edge_when_undoped_eV": 0.346, "change_eV": null}], "dopant's_own_levels": [{"shell": "d", "lies": "in the conduction band", "mean_eV": 0.94, "range_eV": [0.58, 2.01], "filled_percent": 0, "on_the_dopant_percent": 60}], "energies_looked_at_eV": [-1.1, 1.9], "notes": ["The cell's own gap is narrower than that between these edges, since other states lie between them.", "In this method the undoped conduction band has another state 0.06 eV further into the gap than the edge that is followed, and so a narrower gap than is given."]}, "LAK, a meta-GGA made for gaps and bonding": {"k_mesh": "6×6×6, shifted off Γ", "spin": "It was run without spin.", "outcome": "It gives no free carriers.", "undoped_gap_eV": 0.754, "gap_change_eV": 0.208, "conduction_edge": {"shift_eV": 0.058, "weight_kept_percent": 87, "on_the_dopant_percent": 0.5, "split_between": [{"shift_eV": 0.03, "weight_percent": 79}, {"shift_eV": 0.31, "weight_percent": 9}]}, "valence_edge": {"shift_eV": -0.151, "weight_kept_percent": 87, "on_the_dopant_percent": 9.3}, "gap_between_the_cell's_filled_and_empty_bands_at_the_k_points_run_eV": 0.738, "next_valleys": [{"band": "conduction", "at": "Γ", "from_the_edge_when_undoped_eV": 0.032, "change_eV": -0.001}, {"band": "conduction", "at": "0.81 of the way from Γ to X", "from_the_edge_when_undoped_eV": 0.301, "change_eV": 0.17}], "impurity_bands_in_the_gap": [{"mean_eV": 0.87, "range_eV": [0.74, 0.98], "filled_percent": 0, "on_the_dopant_percent": 76, "on_its_neighbours_percent": 4, "can_hold_electrons": 4}], "dopant's_own_levels": [{"shell": "d", "lies": "in the conduction band", "mean_eV": 1.12, "range_eV": [0.77, 2.19], "filled_percent": 0, "on_the_dopant_percent": 61}], "energies_looked_at_eV": [-1.1, 2.1], "notes": ["The cell's own gap is narrower than that between these edges, since other states lie between them."]}, "no_result": {"TASK": "The electrons didn't reach self-consistency in TASK."}}, "run_times": ["PBEsol relaxation of a doped cell in VASP, 6 runs (64 atoms): 245 to 625 s each on 8 vCPUs (AMD EPYC, Intel Xeon).", "r²SCAN relaxation of a doped cell in VASP, 2 runs (64 atoms): 263 to 1,218 s each on 16 vCPUs (AMD EPYC, Intel Xeon).", "r²SCAN relaxation of a doped cell in VASP (64 atoms): 948 s on 32 vCPUs (AMD EPYC).", "r²SCAN stress of the doped cell in VASP (64 atoms): 760 s on 16 vCPUs (Intel Xeon).", "r²SCAN stress of the undoped cell in VASP (64 atoms): 479 s on 16 vCPUs (AMD EPYC).", "r²SCAN bands of the doped cell in VASP (64 atoms): 295 s on 32 vCPUs (Intel Xeon).", "r²SCAN bands of the undoped cell in VASP (64 atoms): 293 s on 32 vCPUs (AMD EPYC).", "the doped cell's bands in VASP, with no result, 2 runs: 1,971 to 2,274 s each on 32 vCPUs (Intel Xeon).", "LAK bands of the doped cell in VASP (64 atoms): 391 s on 32 vCPUs (AMD EPYC).", "LAK bands of the undoped cell in VASP (64 atoms): 278 s on 32 vCPUs (Intel Xeon).", "HSE06 bands of the doped cell in VASP (64 atoms): 1,218 s on 32 vCPUs (AMD EPYC).", "HSE06 bands of the undoped cell in VASP (64 atoms): 974 s on 32 vCPUs (AMD EPYC)."]}